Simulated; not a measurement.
{"formula": "MnCoB3", "space_group": "Cmcm", "property": "electric field gradients and quadrupole couplings", "method": {"name": "r²SCAN", "program": "dft", "known_error": "In our tests on 74 crystals, none a known magnet or with a U, 83 quadrupole couplings lay typically 10% from the measured ones, but small ones can be far off, and in four salts with nearly degenerate d orbitals Fe's Mössbauer splittings were mostly 1.6 to 3 times too large."}, "notes": ["The gradients are for atoms at rest. Vzz is the tensor's principal value of largest size. A coupling is the size of eQVzz/h, for the isotope's tabulated quadrupole moment Q (Stone, IAEA, INDC(NDS)-0833, 2021). A site's number counts its element's sites in the structure's order.", "The gradients are those of the magnetic state, whose order, uneven filling of the orbitals or slight distortion can give a site a gradient or an asymmetry that the structure's symmetry forbids. Where it makes a site's atoms differ, the largest is given. An NQR line leaves out the hyperfine field of that order, which would split it.", "The remaining notes are on the crystal's structure and ground state.", "r²SCAN puts the magnetic metals Cr, Fe and Co too low in energy beside many of their compounds, so one that has been made can seem unstable, most of all where that element is among its competing phases.", "r²SCAN can give a metal moments that are too large, or that the real one lacks, and can choose the wrong order."], "caution": "Some of these results are doubtful; see the notes after them.", "values": {"sites": {"Mn": {"Vzz_1e21_V_per_m2": 1.93, "asymmetry": 0.19, "isotope": "55Mn", "quadrupole_coupling_size_MHz": 15.4, "highest_NQR_line_MHz": 4.59}, "Co": {"Vzz_1e21_V_per_m2": 1.12, "asymmetry": 0.89, "isotope": "59Co", "quadrupole_coupling_size_MHz": 11.3, "highest_NQR_line_MHz": 2.22}, "B1": {"Vzz_1e21_V_per_m2": -0.37, "asymmetry": 0.54, "Vzz_axis": "along b (towards a neighbouring B)", "isotope": "11B", "quadrupole_coupling_size_MHz": 0.364, "highest_NQR_line_MHz": 0.19}, "B2": {"Vzz_1e21_V_per_m2": 0.88, "asymmetry": 0.11, "Vzz_axis": "along a", "isotope": "11B", "quadrupole_coupling_size_MHz": 0.865, "highest_NQR_line_MHz": 0.433}, "B3": {"Vzz_1e21_V_per_m2": 0.43, "asymmetry": 0.69, "Vzz_axis": "along a", "isotope": "11B", "quadrupole_coupling_size_MHz": 0.418, "highest_NQR_line_MHz": 0.225}}}, "structure": {"cell": {"a": 2.955, "b": 17.491, "c": 2.979}, "sites": [["Mn", "4c", 0, 0.0741, 0.25], ["Co", "4c", 0, 0.7953, 0.25], ["B", "4c", 0, 0.3756, 0.25], ["B", "4c", 0, 0.4749, 0.25], ["B", "4c", 0, 0.679, 0.25]], "relaxed_in": "r²SCAN", "starting_structure": "a calculated one from the Alexandria database"}, "ground_state": {"method": "r²SCAN", "program": "dft", "energy_above_hull_meV_per_atom": 28, "magnetic_order": "antiferromagnetic"}, "notes_on_the_results": {"notes": ["By Löwdin's projections, B1's p orbital along the axis of Vzz holds 0.91 electrons, and the two across it 0.92 each on average; B2's p orbital along the axis of Vzz holds 0.89 electrons, and the two across it 0.92 each on average; B3's p orbital along the axis of Vzz holds 0.90 electrons, and the two across it 0.91 each on average. These counts move charge from anions to cations, so they compare only between sites with like neighbours, and to about 0.03 electron. In our tests an imbalance of under 0.2 electron followed the gradient poorly.", "At Mn and Co, a coarser mesh of k-points may change the gradient by up to a quarter, or by 0.04 × 10²¹ V/m² where it is small.", "Where the asymmetry is near 1, Vzz's sign and axis say little."]}, "run_times": {"this_property": ["r²SCAN single point with electric field gradients, 2 runs (20 atoms, spin-polarised): 48 s (616 k-points) and 2.1 min (1,188 k-points) on 16 vCPUs (AMD EPYC).", "r²SCAN single point (20 atoms, 616 k-points, spin-polarised): 70 s on 16 vCPUs (AMD EPYC).", "Together these used 65 vCPU-minutes."]}}